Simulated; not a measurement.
{"formula": "GdAgSi", "space_group": "P-62m", "property": "surface energy and work function", "of": {"face": "(1 0 -1 0)", "termination": "half a plane of GdAgSi, with Ag at 1.53 Å beneath it as cut"}, "method": {"name": "r²SCAN on a slab", "program": "dft", "known_error": "In our r²SCAN tests on four faces of Fe and Ni, work functions were 0.25 to 1.0 eV too low, and Fe's mean surface energy matched measurement; other magnets' are untested."}, "notes": ["The slab was started in the crystal's magnetic order, and no other was tried at the face.", "The surface stress is rough: in our test on one face of a metal, it went from 0.8 to 1.9 N/m with the mesh and the thickness.", "The moments are sizes, for each element's outermost atoms, however deep those lie. Each is within a sphere whose radius is about 0.4 of its atom's shortest bond, so a change in that bond at the face changes the value by that alone.", "The cut leaves half of one plane on each side, and a face that ends in a whole plane can have very different values.", "The cut breaks 16.7 Gd–Ag (3.17 to 3.33 Å), 13.4 Ag–Si (2.71 to 2.75 Å), 10.0 Gd–Si (2.96 to 3.00 Å), 6.7 Ag–Ag (3.05 Å) and 6.7 Gd–Gd (3.69 Å) bonds per nm², for the two new faces together.", "The slab is bare and stoichiometric. A learned potential (PET-OMat, with Tb for Gd) chose its cut and starting positions, from which r²SCAN relaxed it. A reconstruction may have been missed, and no other thickness was tried.", "The remaining notes are on the crystal's structure and ground state.", "r²SCAN can choose the wrong magnetic order in a metal."], "caution": "The crystal's structure or ground state is in some doubt; see the notes after the results.", "structure": {"cell": {"a": 7.087, "c": 4.226}, "sites": [["Gd", "3f", 0.4173, 0, 0], ["Ag", "3g", 0.7512, 0, 0.5], ["Si", "1a", 0, 0, 0], ["Si", "2d", "1/3", "2/3", 0.5]], "relaxed_in": "r²SCAN", "starting_structure": "a calculated one from the Materials Project", "slab": {"atoms": 36, "thickness_A": 12.3, "surface_cell": {"a": 7.09, "b": 8.45, "gamma": 90.0}}}, "values": {"surface_energy_J_per_m2": 1.45, "work_function_eV": 3.6, "tensile_surface_stress_averaged_over_directions_N_per_m": 0.3, "outer_atoms_move_out_from_slab_middle_A": {"Gd": -0.09, "Ag": -0.31, "Si": -0.02}, "moment_within_spheres_of_topmost_atoms_μB": {"Gd": 7.12}, "their_moment_within_spheres_in_the_crystal_μB": {"Gd": 7.09}}, "ground_state": {"method": "r²SCAN", "program": "dft", "energy_above_hull_meV_per_atom": 0, "magnetic_order": "antiferromagnetic", "kind_of_order_is_decided_in_this_method": false}, "notes_on_the_results": {"notes": ["Another cut of this face gives 1.44 J/m², as the mean of its two sides.", "The remaining notes are on the crystal's structure and ground state.", "Learned potentials relaxed some other structures of this formula and put them higher, and DFT didn't calculate them, so one may still be lower.", "The magnetic order is undecided, since the lowest states are too close to rank with confidence."]}, "run_times": {"this_property": ["The learned potential PET-OMat, first guess at the structure, which DFT may not use (18 atoms): 9 s on 4 vCPUs (Intel Xeon).", "The learned potential PET-OMat, screening and relaxations of candidate slabs, 3 runs (at most 96 atoms): from 40 s (1 face) to 1.7 min (9 faces) on 16 vCPUs, summing to 3.1 min.", "r²SCAN relaxation in a fixed cell, 5 runs (spin-polarised, cell with vacuum, 5 steps): from 79 s (18 atoms, 54 k-points) to 5.1 min (72 atoms, 12 k-points) on 16 vCPUs (AMD EPYC), summing to 19 min.", "r²SCAN single point, 9 runs (spin-polarised): from 72 s (18 atoms, 104 k-points, cell with vacuum) to 13 min (54 atoms, 40 k-points, cell with vacuum) on 16 vCPUs (AMD EPYC), summing to 39 min.", "Together these used 16 vCPU-hours.", "These runs were for 5 cuts of its faces together."]}}